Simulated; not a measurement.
{"formula": "Nb9O21(AsO4)", "space_group": "C2", "property": "Bader charges", "method": {"name": "r²SCAN, with Bader's analysis of the density", "program": "our DFT code", "known_error": "In our tests on over 100 crystals, our DFT code's and VASP's mean charges of an element differed by 0.01 e in the median, and by about 0.3 e at most, in perchlorates, where our DFT code's match a calculation with all the electrons."}, "notes": ["Sites are numbered by element in the order of the structure's list, and are given only where an element's atoms differ by 0.05 e or more.", "A Bader charge is not an oxidation state: in a salt it's usually smaller, and in an alloy it also counts how the atoms share the space.", "Our own script averages the atoms' charges, and gives any maximum of the density on a bond between two like atoms of a non-metal or metalloid to those atoms.", "The remaining notes are on the crystal's structure and ground state.", "The gap in r²SCAN is typically 20 to 30% too narrow, by our tests."], "values": {"mean_charges_e": {"Nb": 2.91, "As": 2.91, "O": -1.16}, "charges_of_unlike_sites_e": {"Nb1": 2.97, "Nb2": 2.91, "Nb3": 2.9, "Nb4": 2.9, "Nb5": 2.9, "O1": -1.1, "O2": -1.09, "O3": -1.21, "O4": -1.12, "O5": -1.21, "O6": -1.22, "O7": -1.12, "O8": -1.23, "O9": -1.23, "O10": -1.13, "O11": -1.13, "O12": -1.09, "O13": -1.22}, "mean_basin_volumes_Å3": {"Nb": 9.3, "As": 7.3, "O": 14.9}}, "structure": {"cell": {"a": 22.256, "b": 3.829, "c": 15.737, "beta": 135}, "sites": [["Nb", "2a", 0, 0, 0], ["Nb", "4c", 0.1069, 0.9618, 0.3251], ["Nb", "4c", 0.1155, 0.9668, 0.7892], ["Nb", "4c", 0.1737, 0.4522, 0.5582], ["Nb", "4c", 0.2182, 0.9569, 0.1114], ["As", "2b", 0, 0.7094, 0.5], ["O", "2a", 0, 0.4712, 0], ["O", "4c", 0.0115, 0.9663, 0.7307], ["O", "4c", 0.0517, 0.4734, 0.4777], ["O", "4c", 0.0512, 0.9633, 0.1675], ["O", "4c", 0.074, 0.9454, 0.6257], ["O", "4c", 0.1123, 0.4642, 0.3634], ["O", "4c", 0.1163, 0.9632, 0.0651], ["O", "4c", 0.1467, 0.4548, 0.8044], ["O", "4c", 0.1577, 0.9642, 0.5109], ["O", "4c", 0.1757, 0.9472, 0.9579], ["O", "4c", 0.2178, 0.9713, 0.3935], ["O", "4c", 0.2192, 0.4524, 0.7077], ["O", "4c", 0.249, 0.9549, 0.8613]], "relaxed_in": "r²SCAN", "starting_structure": "a calculated one from the Materials Project"}, "ground_state": {"method": "r²SCAN", "program": "our DFT code", "energy_above_hull_meV_per_atom": 0, "magnetic_order": "none"}, "notes_on_the_results": {"notes": ["The basins leave out 2% of the cell, where the density is under 0.001 electrons per bohr³."]}, "run_times": {"this_property": ["Our DFT code, r²SCAN single point with Bader charges (35 atoms, 80 k-points): 43 s on 16 vCPUs (AMD EPYC)."]}}